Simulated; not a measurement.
{"series": "SiHCH2CHCH2*, on the clean faces of conductors", "what_changes": "the face", "about": "These values are gathered from the members' own records, and the series may have further members that aren't given here. A pair of members is compared in the methods that have both. The methods disagree on it if two put it in opposite orders, each by more than any stated margin, and it's otherwise too close to tell if one is within that margin. Signs are counted likewise. A percentage is null where the mean size is within the margin. Agreement between methods doesn't show that they're right.", "quantities": [{"quantity": "the energy of 3 CH4(g) + SiH4(g) → SiHCH2CHCH2* + 5 H2(g), in eV", "methods_and_checks": ["Plane-wave PAW DFT. rev-vdW-DF2 made the structures and vibrations, from starts that learned potentials proposed, and r²SCAN+rVV10, optB88-vdW and RPBE are single points on those structures. optB88-vdW is close kin to rev-vdW-DF2, so their agreement shows little, and RPBE has no dispersion, so it binds large fragments too weakly. A star marks what is adsorbed. Each fragment is alone in its cell on a clean face, where a film that grows is crowded and rough. Energies are electronic, with no zero-point energy unless they say so. Against 9 binding energies of H, O and small molecules on Ru, Rh and Ir, derived from measurements, the mean absolute error was 0.33 eV (29% of the mean size) in rev-vdW-DF2, 0.49 (43%) in r²SCAN+rVV10, 0.33 (29%) in optB88-vdW and 0.29 (25%) in RPBE. In rev-vdW-DF2, all of them were too strong. RPBE's error is mostly that of NH₃ and two alkanes, which it binds too weakly or not at all. In rev-vdW-DF2, 7 differences between them of over 0.2 eV (0.61 on average) were 25% off, and 100% had the right sign. So rev-vdW-DF2 missed our pass mark (0.2 eV and 25%, with differences under 50% off and 85% right in sign). Trends between faces are barely tested. No measured case had a halogen, a precursor or a large ligand, or was on Mo or a compound."], "members": [{"member": "CoSi(100)", "rev-vdW-DF2": 1.02, "r²SCAN+rVV10": 1.15, "optB88-vdW": 1.24, "RPBE": 2.46}, {"member": "IrSi(011)", "rev-vdW-DF2": 0.76, "r²SCAN+rVV10": 0.68, "optB88-vdW": 1.02, "RPBE": 2.32}, {"member": "MnP-type RhSi(011)", "rev-vdW-DF2": 1.22, "r²SCAN+rVV10": 1.43, "optB88-vdW": 1.29, "RPBE": 2.61}, {"member": "NiSi(010)", "rev-vdW-DF2": 0.74, "r²SCAN+rVV10": 0.71, "optB88-vdW": 0.81, "RPBE": 2.15}, {"member": "NiSi(111)", "note": "It moves an atom of the slab by 1.12 Å, so it doesn't simply lie on the face as that was cut.", "rev-vdW-DF2": 0.96, "r²SCAN+rVV10": 1.02, "optB88-vdW": 1.07, "RPBE": 2.26}, {"member": "NiSi₂(111)", "rev-vdW-DF2": 1.69, "r²SCAN+rVV10": 1.85, "optB88-vdW": 1.73, "RPBE": 2.95}, {"member": "PtSi(011)", "rev-vdW-DF2": 1.15, "r²SCAN+rVV10": 1.21, "optB88-vdW": 1.22, "RPBE": 2.45}, {"member": "δ-Ni₂Si(100)", "rev-vdW-DF2": 0.96, "r²SCAN+rVV10": 1.1, "optB88-vdW": 1.12, "RPBE": 2.3}], "agreement": {"margin": 0.05, "all methods but RPBE": {"on_each_member's_sign": {"agree": 8, "disagree": 0}, "on_each_pair's_order": {"agree": 22, "disagree": 0, "too_close_to_tell": 6}}, "all methods": {"on_each_member's_sign": {"agree": 8, "disagree": 0}, "on_each_pair's_order": {"agree": 21, "disagree": 1, "too_close_to_tell": 6}}, "r²SCAN+rVV10 against rev-vdW-DF2": {"on_each_member's_sign": {"agree": 8, "disagree": 0}, "on_each_pair's_order": {"agree": 25, "disagree": 0, "too_close_to_tell": 3}, "mean_difference": 0.0813, "mean_absolute_difference_as_percent_of_the_mean_size": 10.2, "mean_absolute_difference_in_changes_between_members_as_percent_of_their_mean_size": 34.3}, "optB88-vdW against rev-vdW-DF2": {"on_each_member's_sign": {"agree": 8, "disagree": 0}, "on_each_pair's_order": {"agree": 23, "disagree": 0, "too_close_to_tell": 5}, "mean_difference": 0.125, "mean_absolute_difference_as_percent_of_the_mean_size": 11.8, "mean_absolute_difference_in_changes_between_members_as_percent_of_their_mean_size": 27.1}, "RPBE against rev-vdW-DF2": {"on_each_member's_sign": {"agree": 8, "disagree": 0}, "on_each_pair's_order": {"agree": 23, "disagree": 1, "too_close_to_tell": 4}, "mean_difference": 1.38, "mean_absolute_difference_as_percent_of_the_mean_size": 129.4, "mean_absolute_difference_in_changes_between_members_as_percent_of_their_mean_size": 33.2}}}]}